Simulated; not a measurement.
{"formula": "Ca2Ni2Rh", "space_group": "Immm", "property": "optical response and colour of a metal", "method": {"name": "r²SCAN", "program": "dft", "known_error": "In our tests on 21 metals, its reflectance near 633 nm missed the measured one by 4 percentage points in the median, but by 19 to 28 in copper, TiN and AuAl₂, and in an earlier test by 38 in VN."}, "notes": ["The spectrum is that of independent particles, without local fields or spin–orbit coupling. The free electrons' damping isn't calculated, but taken as 0.1 eV. The transitions between bands are smeared by 0.1 eV, and their lifetimes, which would smooth peaks and dips, are left out.", "A reflectance is a flat surface's at normal incidence, and the colour is that of its mirror reflection in daylight. They and ε are means over polarisations. The film is free-standing and has that mean ε, and the sunlight is AM1.5G. The sphere is far smaller than the wavelength, and a value for a range is a mean over photon energy.", "The lowest plasmon is taken as the first energy at which ε₁ rises through zero with an ε₂ under 2, or under 5 if that zero is sharp. The strongest peak of energy loss can lie far higher. Over 8 eV ε₁ often grazes zero, so the plasmon can be many eV wide, and another zero could have counted. Its energy hasn't been tested against measurement."], "structure": {"cell": {"a": 4.298, "b": 4.857, "c": 8.779}, "sites": [["Ca", "4i", 0, 0, 0.3034], ["Ni", "4g", 0, 0.2515, 0], ["Rh", "2b", 0, 0.5, 0.5]], "relaxed_in": "r²SCAN", "starting_structure": "a calculated one from the Alexandria database"}, "values": {"unscreened_plasma_energy_of_free_electrons_eV": 3.51, "least_unscreened_plasma_energy_over_polarisations_eV": 1.61, "polarisation_of_plasmon_and_onset": "along a", "lowest_plasmon_eV": 8.72, "interband_onset_eV": null, "reflectance_percent": {"450 nm": 54, "550 nm": 55, "633 nm": 54, "650 nm": 54}, "permittivity_at_633_nm": {"ε1": 1.3, "ε2": 20}, "interband_ε2": {"0.5 eV": 54, "0.75 eV": 45, "1 eV": 20, "1.25 eV": 18, "1.5 eV": 16, "2 eV": 20, "3 eV": 10, "5 eV": 4.7}, "colour_CIELAB": {"L*": 79, "a*": 0, "b*": 1, "C*": 1}, "sunlight_absorbed_by_an_opaque_piece_percent": 44, "daylight_through_a_10_nm_film_percent": 26, "width_of_hyperbolic_range_eV": 0.19, "absorption_of_a_small_sphere_in_water_um2_per_um3": {"400 to 700 nm": 16, "700 to 1350 nm": 5.2}, "mean_interband_ε2_from_800_to_2500_nm": 29}, "ground_state": {"method": "r²SCAN", "program": "dft", "energy_above_hull_meV_per_atom": 29, "magnetic_order": "none"}, "notes_on_the_results": {"notes": ["The free electrons' plasma energy is 3.51 eV (4.4 along a, 3.9 along b and 1.6 along c). The plasmon is given for light polarised along a, where the crystal conducts best. That polarisation's ε₁ first rises through zero at 1.60 eV, but with an ε₂ of 20 that is too damped to count as a plasmon. The lowest zero that is sharp, or has little loss, is the plasmon at 8.72 eV.", "For light polarised along a, the ε₂ of the transitions between bands is already over 1 at 0.3 eV, the lowest energy that is looked at, so no onset is given. A clear window, in which it stays under 1 just above the plasmon, is looked for only where the plasmon lies under 5 eV.", "At 633 nm, by axis, ε is −3.1 + 26i along a, −4.9 + 18i along b and 12 + 16i along c. Depending on the polarisation, it reflects 60% along a, 58% along b and 45% along c, a contrast of 15 points.", "The absorption of a small sphere of it in water has no strong, clear peak between 0.5 and 5 eV, but rises to 123 μm² per μm³ by 5 eV. The sphere's plasmon needs ε₁ near −3.5 and a small ε₂.", "From 0.79 eV to 0.98 eV the crystal is hyperbolic: ε₁ is negative for one polarisation and positive for another, and in both larger in size than ε₂. The loss matters least at 0.88 eV, where ε is −39 + 34i along a, −34 + 36i along b and 13 + 10i along c. Its lower end is set by the negative ε₁, and just beyond it ε is −54 + 56i along a. Its upper end is set by the negative ε₁, and just beyond it ε is −25 + 26i along a."]}, "run_times": {"this_property": ["r²SCAN single point with independent-particle optics (5 atoms, 720 k-points, 53 empty bands, k·p interpolation between the k-points): 8.5 min on 4 vCPUs (AMD EPYC)."]}}